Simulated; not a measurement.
{"formula": "Y5Tc2O12", "space_group": "C2/m", "property": "relaxed structure and formation energy", "method": {"name": "r²SCAN", "program": "dft", "known_error": "On oxides and halides in our tests, it missed measured formation enthalpies by 0.07 eV per atom and volumes by 1% on average. Its competing phases and elements may have used any of our builds. Put on one zero, their energies agreed within 0.13 meV per atom in nine of ten, but about one magnetic run in fifty ended in another state."}, "notes": ["A learned potential took the relaxation's first steps, and DFT finished it. No distortion of lower symmetry was looked for, except any that an order of spins or orbitals brings, so the crystal may be unstable against one.", "The hull is built from a list of measured and predicted phases of these elements, in the same method. Most of those were relaxed by a learned potential and then loosely by DFT, which in a few left the potential's cell as it was.", "In our tests the cohesive energies of 22 transition metals missed by 0.4 eV per atom on average, and a compound carries its elements' errors in proportion.", "The density takes Tc's mass number as 98.", "A label such as Y1 counts that element's sites, in the structure's order.", "The formation energy is relative to hcp Y (ferromagnetic in r²SCAN, unlike the real metal; the moments lower that metal by about 40 meV per Y atom), hcp Tc and O₂ molecules.", "Our list of phases has no other structure of this formula, so none was compared.", "Technetium has no stable isotope, so this crystal is radioactive.", "Its gap is called direct or indirect in the zone of the magnetic cell, which is twice as large as the crystal's primitive cell and folds its bands.", "r²SCAN can choose the wrong magnetic order, or give one to a crystal that really has none."], "caution": "Some of these results are doubtful; see the notes after them.", "structure": {"cell": {"a": 12.355, "b": 5.666, "c": 7.435, "beta": 107.78}, "sites": [["Y", "2a", 0, 0, 0], ["Y", "4i", 0.304, 0, 0.1417], ["Y", "4i", 0.3133, 0, 0.6728], ["Tc", "4h", 0, 0.2212, 0.5], ["O", "4i", 0.0004, 0, 0.2984], ["O", "4i", 0.4989, 0, 0.3227], ["O", "8j", 0.1539, 0.2516, 0.0744], ["O", "8j", 0.164, 0.2521, 0.583]], "relaxed_in": "r²SCAN", "before_relaxation": {"source": "a calculated one from the Open Quantum Materials Database", "space_group": "C2/m", "cell": {"a": 12.385, "b": 5.629, "c": 7.493, "beta": 107.91}, "sites": [["Y", "2a", 0, 0, 0], ["Y", "4i", 0.3047, 0, 0.1424], ["Y", "4i", 0.3159, 0, 0.6752], ["Tc", "4h", 0, 0.2142, 0.5], ["O", "4i", 0.0005, 0, 0.2948], ["O", "4i", 0.4984, 0, 0.3213], ["O", "8j", 0.1538, 0.2519, 0.074], ["O", "8j", 0.1647, 0.2505, 0.5832]]}}, "values": {"formation_energy_eV_per_atom": -3.177, "energy_above_hull_meV_per_atom": 0, "cohesive_energy_eV_per_atom": 6.71, "band_gap_eV": 0.16, "gap_is_direct": false, "least_direct_gap_eV": 0.21, "density_g_per_cm3": 5.58, "volume_Å3_per_atom": 13.04, "magnetic_order": "antiferromagnetic", "kind_of_order_is_decided_in_this_method": true, "net_moment_μB_per_formula_unit": 0.0, "dimensions_of_bonding": 3, "is_polar": false, "nearest_neighbours_Å": {"Tc–O": 1.94, "Y–O": 2.22}, "neighbours": {"Y1": "6 O (2 at 2.22 and 4 at 2.30 Å) [YO₆ octahedron, angles 76 to 104°]", "Y2 and Y3": "7 O at 2.27 to 2.45 Å", "Tc": "6 O (2 at 1.94, 2 at 1.95 and 2 at 2.05 Å) and 1 Tc at 2.51 Å [TcO₆ octahedron, angles 80 to 100°]", "O1": "2 Tc at 1.95 Å (80° apart) and 1 Y at 2.22 Å", "O2": "2 Tc at 2.05 Å (100° apart) and 2 Y at 2.31 and 2.37 Å", "O3": "4 Y at 2.27 to 2.31 Å", "O4": "1 Tc at 1.94 Å and 3 Y (1 at 2.27, 1 at 2.41 and 1 at 2.45 Å)"}, "shortest_distances_of_other_pairs_Å": {"Y–Tc": 3.36, "Y–Y": 3.52}, "lowest_mixture_of_other_formulas": [{"formula": "Y2TcO5", "space_group": "C2/m", "share_of_atoms": 0.632, "formation_energy_eV_per_atom": -3.111, "structure_is_from": "our own calculations"}, {"formula": "Y2TcO6", "space_group": "C2/c", "share_of_atoms": 0.237, "formation_energy_eV_per_atom": -2.897, "structure_is_by_analogy": true}, {"formula": "Y2O3", "space_group": "Ia-3", "share_of_atoms": 0.132, "formation_energy_eV_per_atom": -3.871, "structure_is_from": "the Materials Project"}], "energy_above_that_mixture_meV_per_atom": -17}, "notes_on_the_results": {"notes": ["Through its 6 O, Y1 shares edges with 2 Y, and corners with 8 Y (Y–O–Y 120 to 124°) and 4 Tc. Through its 7 O, Y2 shares edges with 7 Y and 2 Tc, and corners with 3 Y. Through its 7 O, Y3 shares edges with 6 Y and 2 Tc, and corners with 3 Y and 2 Tc. Through its 6 O, Tc shares edges with 4 Y and 2 Tc, and corners with 4 Y.", "The relaxed crystal is itself among the listed phases, one from OQMD.", "Without a U, the gap in r²SCAN of a compound with moments on an open d shell can be several times too narrow."]}, "run_times": {"relaxation_and_ground_state": ["The learned potential PET-MAD, first guess at the structure, which DFT may not use (19 atoms): 14 s on 4 vCPUs (AMD EPYC).", "r²SCAN single point, 3 runs (19 atoms): from 19 s to 58 s (both of those: 36 k-points, spin-polarised) on 4 vCPUs, summing to 1.8 min.", "r²SCAN single point, 20 runs (spin-polarised): from 8 s (19 atoms, 72 k-points, light settings) to 85 s (38 atoms, 90 k-points) on 16 vCPUs, summing to 9.8 min.", "r²SCAN relaxation, 12 runs (spin-polarised): from 19 s (38 atoms, 45 k-points, 3 steps) to 1.8 min (38 atoms, 105 k-points, 7 steps) on 16 vCPUs, summing to 11 min.", "r²SCAN single point with band energies, 2 runs (38 atoms, 90 k-points, spin-polarised): 91 s (bands at 14 k-points) and 3.0 min (bands at 134 k-points) on 16 vCPUs (Intel Xeon).", "Together these used 6.9 vCPU-hours."]}}